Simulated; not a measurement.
{"formula": "Ti3Pd", "space_group": "Pm-3n", "property": "plasma frequency and Fermi velocity", "method": {"name": "r²SCAN", "program": "The DFT code and BoltzTraP2 26.3.1", "known_error": "In our tests on 28 metals, its plasma frequencies missed the measured ones by 13% in the median and were mostly too high, most of all in the magnets Fe and FeSn, at 1.7 and 2.6 times the measured."}, "notes": ["BoltzTraP2 interpolated the bands from 150 irreducible k-points. The sums over the Fermi surface are at 300 K, without spin–orbit coupling, averaged over magnetic domains. The plasma frequency is Drude's, unscreened. All electrons are taken to have one mean free path λ, which isn't calculated. Correlations that make electrons heavier are left out.", "These are the figures of the magnetic order that is given, and can change much with that order."], "caution": "The crystal's structure or ground state is in some doubt; see the notes after the results.", "structure": {"cell": {"a": 5.054}, "sites": [["Ti", "6c", 0.25, 0, 0.5], ["Pd", "2a", 0, 0, 0]], "relaxed_in": "r²SCAN", "starting_structure": "a calculated one from the Materials Project"}, "values": {"plasma_frequency_eV": 3.14, "rms_fermi_velocity_1e5_m_per_s": 2.64, "resistivity_times_mean_free_path_1e-16_ohm_m2": 13.9, "spin_polarisation_of_current_percent": 13}, "ground_state": {"method": "r²SCAN", "program": "dft", "energy_above_hull_meV_per_atom": 0, "magnetic_order": "ferrimagnetic", "kind_of_order_is_decided_in_this_method": false}, "notes_on_the_results": {"notes": ["The mean plasma frequency is 2.36 eV for the majority spin and 2.07 eV for the minority spin, which add in squares. In these sums the two spins have 0.44 and 0.44 states per eV and atom, with root-mean-square velocities of 2.79 and 2.46 × 10⁵ m/s. With one relaxation time, the current's spin polarisation is 13%, in favour of the majority spin.", "The remaining notes are on the crystal's structure and ground state.", "The magnetic order is undecided, since the lowest states are too close to rank with confidence. DFT often gives a metal weak moments that the real one lacks, so this one's may not be real."]}, "run_times": {"this_property": ["r²SCAN single point with band energies, 3 runs (8 atoms, 686 k-points, spin-polarised): from 12 s (bands at 70 k-points) to 25 s (bands at 320 k-points) on 16 vCPUs (AMD EPYC), summing to 53 s.", "BoltzTraP2, band interpolation and Boltzmann transport, 2 runs (8 atoms, 16 bands): 4 s (150 irreducible k-points) and 7 s (70 irreducible k-points) on 4 vCPUs (AMD EPYC).", "Together these used 15 vCPU-minutes."]}}